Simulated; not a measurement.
{"conductor": "NiAl (CsCl type)", "boundary": "Σ39 (752)[-111] symmetric tilt boundary", "disorientation_deg": 32.2, "series": ["The resistance of grain boundaries in NiAl (CsCl type): symmetric tilt about [-111]", "The resistance of the Σ39 (752)[-111] symmetric tilt boundary in cubic conductors"], "method": "Landauer transmission at zero bias between two semi-infinite perfect crystals, from plane-wave PAW DFT in our DFT code, in r²SCAN, PBEsol and LAK (the meta-GGA of Lebeda, Aschebrock and Kümmel), all on one structure. The junction's potential comes from a slab of 330 atoms, with about 15 Å or more of each crystal, k-points that span 57 Å or more, Fermi–Dirac occupations at 300 K and no search for lower electronic states. Each crystal's potential comes from a bulk run of its own. The plane waves fade out smoothly around 480 eV in r²SCAN, 360 eV in PBEsol and 570 eV in LAK. The conductance per area, G, is averaged over the electrons' energies at 300 K, with the atoms at rest, and is summed over 308 inequivalent k-points in r²SCAN, which the program refined. With G₁ and G₂ the perfect crystals' ballistic conductances, the specific resistance is 1/G − (1/G₁ + 1/G₂)/2, a formula that takes the arriving electrons' directions to be randomised. 1 fΩ m² is 10⁻¹⁵ Ω m². In r²SCAN, PBEsol and LAK we left out the program's second self-consistent run, at 300 K and on refined k-points.", "structure_found_by": "The clean boundary is flat, ordered and at 0 K. 2,068 trials on interatomic potentials, ranked by the learned potential PET-MAD, proposed its forms, at the crystal's own composition. r²SCAN relaxed the best in a periodic bicrystal, whose boundaries are about 12 Å apart, and this is the lowest that ended soundly, or the simplest that ties with it. It was then set between two perfect crystals at r²SCAN's lattice, which were held at the offset of that bicrystal's grains, and r²SCAN relaxed the 24 Å between them again, in a slab with about 7 Å or more of each.", "tests": "On 15 ordered grain boundaries in 11 conductors, 25 Å of each crystal in the slab changed the resistance by at most 0.5%. Relaxing a region about 10 Å thicker around each of those boundaries changed its resistance by at most 2%. As a second code, SIESTA with TBtrans repeated 200 of our smaller ordered boundaries in PBEsol, on the same structures and by the same formula. Of those, 95 had a guest, and 183 were drawn at random. It gave no result on 2 more. Our DFT code's whole resistance differed from SIESTA's by a median 1.3%, and by at most 20%.", "lab_check": "We found no usable measurement of the resistance of a boundary or fault in such a compound. On elemental metals' clean boundaries this method missed its lab check, as in earlier studies, since real polycrystals resisted up to several times as much.", "results": {"r²SCAN": {"specific_resistance_fOhm_m2": 0.802, "conductance_per_fOhm_m2": 0.5684, "perfect_crystal's_ballistic_conductance_per_fOhm_m2": 1.04, "percent_of_channels_reflected": 45.6, "program's_estimate_of_the_k_sum's_error_in_the_conductance_percent": 0.7}, "PBEsol": {"specific_resistance_fOhm_m2": 0.774, "conductance_per_fOhm_m2": 0.5787, "perfect_crystal's_ballistic_conductance_per_fOhm_m2": 1.05, "percent_of_channels_reflected": 44.8, "program's_estimate_of_the_k_sum's_error_in_the_conductance_percent": 0.7}, "LAK": {"specific_resistance_fOhm_m2": 0.845, "conductance_per_fOhm_m2": 0.5538, "perfect_crystal's_ballistic_conductance_per_fOhm_m2": 1.04, "percent_of_channels_reflected": 46.8, "program's_estimate_of_the_k_sum's_error_in_the_conductance_percent": 0.7}}, "range_across_methods_as_percent_of_their_mean": 8.8, "resistivity_that_one_such_boundary_across_a_line_every_10_nm_would_add_uOhm_cm": {"r²SCAN": 8.02, "PBEsol": 7.74, "LAK": 8.45}, "copper_calculated_likewise": {"boundary": "Σ5 (210)[001] symmetric tilt boundary", "specific_resistance_fOhm_m2": {"r²SCAN": 0.142, "PBEsol": 0.14, "LAK": 0.146}, "this_boundary's_over_that": {"r²SCAN": 5.6, "PBEsol": 5.5, "LAK": 5.8}}, "the_boundary": {"about": "In r²SCAN, for the clean boundary in the periodic bicrystal. A bond joins unlike atoms within 3.1 Å. An atom is disturbed if its neighbours lie, as a root mean square, over a tenth of the shortest bond from their places in either grain.", "lattice_constants_A": [2.864, 2.864, 2.864], "energy_J_m2": 1.225, "excess_volume_A3_per_A2": 0.26, "repeat's_area_A2": 72.4, "the_boundary's_plane_is": "no mirror or glide plane", "disturbed_atoms_per_nm2": 44.2, "net_bonds_missing_per_nm2": 19.3, "shortest_distances_A": {"bicrystal": {"Al–Al": 2.6, "Al–Ni": 2.31, "Ni–Ni": 2.49}, "bulk": {"Al–Al": 2.86, "Al–Ni": 2.48, "Ni–Ni": 2.86}}}, "its_electrons": {"method": "r²SCAN", "percent_reflected_at_0.15_eV_below_the_Fermi_level_at_it_and_0.15_eV_above": [47, 46, 45], "least_and_most_Bader_charge_e": {"between_the_crystals": {"Al": [1.71, 1.98], "Ni": [-2.64, -1.32]}, "in_the_lower_crystal": {"Al": 1.94, "Ni": -1.94}}}, "structure": {"repeat_in_the_plane_A": [[4.9602, 0.0, 0.0], [0.0, 14.6024, 0.0]], "lower_crystal": {"fills_the_heights_below_A": -0.319, "vectors_A": [[-4.9602, 0.0, 0.0], [0.0, -14.6024, 0.0], [-1.6534, -6.1779, 0.3243]], "atoms_A": [["Ni", 1.627, -0.193, 3.41], ["Al", 2.454, 0.368, 5.68]]}, "atoms_between_A": [["Al", 2.446, 9.352, -0.161], ["Ni", 4.927, 9.348, -0.157], ["Al", 0.809, 3.181, 0.175], ["Ni", 3.293, 3.179, 0.178], ["Al", 4.093, 11.597, 0.482], ["Ni", 1.611, 11.597, 0.487], ["Al", 2.46, 5.424, 0.821], ["Ni", 4.938, 5.429, 0.821], ["Al", 0.791, 13.851, 1.136], ["Ni", 3.272, 13.849, 1.135], ["Al", 4.103, 7.668, 1.469], ["Ni", 1.625, 7.665, 1.467], ["Al", 2.464, 1.503, 1.793], ["Ni", 4.945, 1.502, 1.799], ["Al", 0.779, 9.91, 2.108], ["Ni", 3.259, 9.911, 2.101], ["Al", 4.13, 3.752, 2.456], ["Ni", 1.652, 3.753, 2.45], ["Al", 2.419, 12.16, 2.739], ["Ni", 4.891, 12.159, 2.737], ["Al", 0.805, 5.989, 3.103], ["Ni", 3.283, 5.994, 3.102], ["Al", 4.096, 14.421, 3.405], ["Ni", 1.617, 14.427, 3.394], ["Al", 2.442, 8.23, 3.746], ["Ni", 4.915, 8.23, 3.739], ["Al", 0.829, 2.077, 4.075], ["Ni", 3.316, 2.07, 4.074], ["Al", 4.07, 10.465, 4.376], ["Ni", 1.591, 10.477, 4.366], ["Al", 2.489, 4.316, 4.734], ["Ni", 4.973, 4.317, 4.744], ["Al", 0.744, 12.727, 4.968], ["Ni", 3.212, 12.714, 4.986], ["Al", 4.11, 6.538, 5.4], ["Ni", 1.64, 6.542, 5.378], ["Al", 2.441, 0.389, 5.669], ["Ni", 4.921, 0.414, 5.677], ["Al", 0.778, 8.777, 5.975], ["Ni", 3.252, 8.768, 6.053], ["Ni", 1.708, 2.647, 6.362], ["Al", 4.168, 2.675, 6.373], ["Ni", 4.924, 11.035, 6.625], ["Al", 2.446, 11.04, 6.648], ["Al", 0.803, 4.853, 7.018], ["Ni", 3.257, 4.854, 7.069], ["Al", 4.022, 13.275, 7.17], ["Ni", 1.497, 13.249, 7.193], ["Ni", 0.026, 7.106, 7.662], ["Al", 2.484, 7.132, 7.738], ["Al", 0.841, 1.016, 7.926], ["Ni", 3.32, 1.049, 7.922], ["Ni", 1.572, 9.37, 8.176], ["Al", 4.1, 9.301, 8.242], ["Ni", 0.052, 3.204, 8.776], ["Al", 2.485, 3.204, 8.83], ["Ni", 3.41, 11.606, 8.955], ["Al", 0.877, 11.649, 8.986], ["Ni", 1.585, 5.467, 9.218], ["Ni", 4.863, 13.899, 9.266], ["Al", 4.103, 5.447, 9.243], ["Al", 2.43, 13.834, 9.28], ["Al", 0.874, 7.57, 10.189], ["Al", 4.122, 1.427, 10.238], ["Ni", 1.672, 1.346, 10.26], ["Al", 2.535, 9.826, 10.305], ["Ni", 0.102, 9.858, 10.316], ["Ni", 3.367, 7.5, 10.378], ["Al", 0.835, 13.885, 11.387], ["Ni", 3.304, 13.958, 11.403], ["Al", 2.482, 5.366, 11.432], ["Ni", 4.955, 5.392, 11.453], ["Al", 4.115, 11.709, 11.531], ["Ni", 1.648, 11.608, 11.681], ["Al", 0.805, 3.081, 11.808], ["Ni", 3.285, 3.014, 12.022], ["Al", 4.141, 8.999, 12.251], ["Ni", 1.676, 9.035, 12.323], ["Ni", 1.798, 0.948, 12.83], ["Al", 4.242, 0.885, 12.906], ["Al", 0.8, 6.951, 13.115], ["Ni", 3.264, 6.956, 13.142], ["Ni", 4.88, 13.082, 13.439], ["Al", 2.428, 13.11, 13.452], ["Ni", 1.641, 4.692, 13.605], ["Al", 4.128, 4.71, 13.648], ["Ni", 3.229, 10.757, 13.897], ["Al", 0.766, 10.785, 13.895], ["Ni", 0.134, 2.553, 14.328], ["Al", 2.577, 2.527, 14.399], ["Ni", 1.707, 8.596, 14.765], ["Al", 4.153, 8.593, 14.803], ["Al", 0.86, 0.22, 15.018], ["Ni", 3.321, 0.189, 15.046], ["Ni", -0.01, 6.354, 15.356], ["Al", 2.478, 6.348, 15.358], ["Ni", 1.579, 12.504, 15.627], ["Al", 4.077, 12.499, 15.642], ["Ni", 3.387, 4.151, 15.992], ["Al", 0.892, 4.148, 15.99], ["Ni", 4.974, 10.312, 16.288], ["Al", 2.481, 10.307, 16.297], ["Al", 4.196, 1.894, 16.622], ["Ni", 1.718, 1.889, 16.645], ["Al", 0.841, 8.054, 16.984], ["Ni", 3.302, 8.061, 17.006], ["Ni", -0.01, 14.221, 17.254], ["Al", 2.477, 14.216, 17.28], ["Al", 4.16, 5.811, 17.634], ["Ni", 1.677, 5.806, 17.635], ["Al", 0.836, 11.98, 17.929], ["Ni", 3.32, 11.973, 17.929], ["Al", 2.533, 3.566, 18.258], ["Ni", 0.058, 3.562, 18.267], ["Al", 4.163, 9.746, 18.586], ["Ni", 1.69, 9.743, 18.603], ["Al", 0.854, 1.305, 18.896], ["Ni", 3.338, 1.312, 18.9], ["Al", 2.497, 7.492, 19.257], ["Ni", 0.015, 7.497, 19.238], ["Al", 4.152, 13.667, 19.547], ["Ni", 1.67, 13.664, 19.551], ["Al", 0.853, 5.248, 19.895], ["Ni", 3.336, 5.245, 19.899], ["Al", 2.508, 11.427, 20.208], ["Ni", 0.029, 11.426, 20.207], ["Al", 4.163, 2.996, 20.528], ["Ni", 1.68, 3.001, 20.52], ["Al", 0.853, 9.179, 20.862], ["Ni", 3.335, 9.182, 20.862], ["Al", 2.503, 0.752, 21.171], ["Ni", 0.021, 0.749, 21.171], ["Al", 4.158, 6.934, 21.513], ["Ni", 1.677, 6.931, 21.517], ["Al", 0.85, 13.111, 21.827], ["Ni", 3.331, 13.109, 21.832], ["Al", 2.504, 4.681, 22.157], ["Ni", 0.022, 4.684, 22.156], ["Al", 4.159, 10.864, 22.48], ["Ni", 1.676, 10.87, 22.474], ["Al", 0.852, 2.437, 22.798], ["Ni", 3.331, 2.436, 22.796], ["Al", 2.505, 8.62, 23.13], ["Ni", 0.025, 8.618, 23.129], ["Al", 4.159, 0.195, 23.449], ["Ni", 1.678, 0.193, 23.444]], "upper_crystal": {"fills_the_heights_above_A": 23.615, "vectors_A": [[4.9602, 0.0, 0.0], [0.0, 14.6024, 0.0], [1.6534, 6.1779, 0.3243]], "atoms_A": [["Ni", 3.333, 14.796, 15.022], ["Al", 2.507, 14.234, 17.292]]}}, "run_times": ["r²SCAN relaxation between two leads, in our DFT code (234 atoms): 422 s on 32 vCPUs (AMD EPYC).", "r²SCAN transmission in our DFT code (330 atoms): 345 s on one H100.", "PBEsol transmission in our DFT code (330 atoms): 459 s on one H100.", "LAK transmission in our DFT code (330 atoms): 590 s on one H100."]}